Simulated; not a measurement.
{"formula": "CoGa(BO3)2", "space_group": "R-3", "property": "refractive index and optical absorption", "method": {"name": "r²SCAN+U by independent particles, moved to HSE06's gap, without excitons, local fields, phonons or spin–orbit coupling", "program": "dft"}, "notes": ["The onsets share the error of HSE06's gap. In our tests on eight compounds of Cr, Fe, Co or Ni without moments, HSE06's gap was always wider than the measured one, by 0.5 to 2.3 eV, about as much as it lay above plain r²SCAN's.", "Coordinates of k are in the reciprocal axes of the conventional cell.", "The remaining notes are on the crystal's structure and ground state.", "In a compound of low-spin Fe, Co or Ni without moments, the gap in r²SCAN+U can be too wide as well as too narrow."], "caution": "Some of these results are doubtful; see the notes after them.", "structure": {"cell": {"a": 4.515, "c": 13.955}, "sites": [["Co", "3a", 0, 0, 0], ["Ga", "3b", 0, 0, 0.5], ["B", "6c", 0, 0, 0.2535], ["O", "18f", 0.0064, 0.3076, 0.7482]], "relaxed_in": "r²SCAN+U (U = 2.3 eV on Co)", "starting_structure": "a calculated one from the Alexandria database"}, "values": {"refractive_index_at_long_wavelengths": 2.0, "electronic_permittivity": 3.99, "refractive_index_at_589_nm": 2.05, "refractive_index_at_589_nm_by_polarisation": {"across c": 2.09, "along c": 1.96}, "birefringence_at_long_wavelengths": 0.123, "birefringence_at_589_nm": 0.137, "abbe_number": 27, "onset_of_direct_absorption_at_1_per_μm_eV": 4.31, "onset_above_band_gap_eV": 0.07, "onset_of_direct_absorption_at_10_per_μm_eV": 4.51, "direct_absorption_at_589_nm_per_μm": 0, "efficiency_of_an_ideal_solar_cell_0.5_μm_thick_by_direct_absorption_percent": 0.0}, "ground_state": {"method": "r²SCAN+U", "program": "dft", "energy_above_hull_meV_per_atom": 29, "magnetic_order": "none"}, "notes_on_the_results": {"notes": ["The shift to HSE06's gap, of 1.42 eV, is probably set by d or f levels. It would then be false for the other transitions, and this spectrum far from the real one.", "Every transition is moved up by 1.42 eV, which makes the least direct gap 4.31 eV, as in HSE06. The band gap in HSE06 is 4.25 eV, and without phonons nothing is absorbed between the two.", "The transition across r²SCAN+U's least direct gap, at a point near k = (0.44, −0.22, 0.79), is weak: its Kane energy 2|p|²/m is 0.03 eV, as a mean over polarisations (0.04 across c and 0.00 along c). No transition at that point up to 3.0 eV higher has a mean Kane energy of 1 eV.", "The polarisations' onsets lie close together: their spread, from where one reaches 1 per μm to where all do, is 0.07 eV.", "Up to 11 eV, the mean ε₂, smoothed by 0.1 eV, has peaks of 3.5 at 5.0 eV, 4.3 at 5.6 eV and 3.4 at 7.4 eV.", "If this gap lies between the filled and the empty d levels of Co, HSE06 may overstate it, since in pyrite it sets such levels over 1 eV farther apart than GW does (Zhang and Jiang, 2021, Front. Chem. 9, 747972). The onsets would then be too high, and the index too low.", "The remaining notes are on the crystal's structure and ground state.", "The crystal's relaxation began in space group P-1 with 10 atoms in the primitive cell, and ended within 0.03 Å of the higher symmetry of space group R-3."], "on_the_method": {"known_error": "In our test on pyrite, in which so large a shift was set by d levels, this method put the edge of absorption over 1 eV too high."}}, "run_times": {"this_property": ["HSE06 single point with band energies (10 atoms, 5×5×5 k-mesh, bands at 14 k-points): 14 s on 16 vCPUs (Intel Xeon).", "r²SCAN+U single point with independent-particle optics (10 atoms, 448 k-points, 64 bands, k·p interpolation between the k-points): 13 s on 16 vCPUs (AMD EPYC).", "r²SCAN+U single point with independent-particle optics (10 atoms, 448 k-points, 1 k-point for the optics, 20 empty bands): 14 s on 16 vCPUs (AMD EPYC).", "Together these used 11 vCPU-minutes."]}}